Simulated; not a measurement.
{"formula": "La2Ir3CuSb4", "space_group": "P-4m2", "property": "Bader charges", "method": {"name": "r²SCAN, with Bader's analysis of the density", "program": "our DFT code", "known_error": "In our tests on over 100 crystals, our DFT code's and VASP's mean charges of an element differed by 0.01 e in the median, and by about 0.3 e at most, in perchlorates, where our DFT code's match a calculation with all the electrons."}, "notes": ["Sites are numbered by element in the order of the structure's list, and are given only where an element's atoms differ by 0.05 e or more.", "A Bader charge is not an oxidation state: in a salt it's usually smaller, and in an alloy it also counts how the atoms share the space.", "Our own script averages the atoms' charges, and gives any maximum of the density on a bond between two like atoms of a non-metal or metalloid to those atoms.", "Electrons between the atoms, as in an electride, count as an atom's unless the density has a maximum there.", "The values leave out spin–orbit coupling."], "values": {"mean_charges_e": {"La": 1.61, "Ir": -1.27, "Cu": -0.08, "Sb": 0.16}, "charges_of_unlike_sites_e": {"Ir1": -1.17, "Ir2": -1.31, "Sb1": 0.38, "Sb2": 0.39, "Sb3": -0.06}, "mean_basin_volumes_Å3": {"La": 22.4, "Ir": 24.3, "Cu": 15.4, "Sb": 21.7}}, "structure": {"cell": {"a": 4.599, "c": 10.384}, "sites": [["La", "2g", 0, 0.5, 0.2438], ["Ir", "1a", 0, 0, 0], ["Ir", "2g", 0, 0.5, 0.6199], ["Cu", "1b", 0.5, 0.5, 0], ["Sb", "1c", 0.5, 0.5, 0.5], ["Sb", "1d", 0, 0, 0.5], ["Sb", "2g", 0, 0.5, 0.8713]], "relaxed_in": "r²SCAN", "starting_structure": "a calculated one from the Alexandria database"}, "ground_state": {"method": "r²SCAN", "program": "our DFT code", "energy_above_hull_meV_per_atom": 39, "magnetic_order": "none"}, "run_times": {"this_property": ["Our DFT code, r²SCAN single point with Bader charges (10 atoms, 384 k-points): 46 s on 4 vCPUs (AMD EPYC)."]}}